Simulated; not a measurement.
{"formula": "LaAl2", "space_group": "Imma", "property": "magnetic ground state among collinear orders", "method": {"name": "r²SCAN", "program": "dft", "known_error": "On metals with no moment on V to Ni or in an f shell in our tests, it told rightly whether a magnet has a net moment or is an antiferromagnet in 4 of 7, gave moments to 7 of 18 that have no magnetic order, and made weak magnets' moments several times too large. Its competing phases and elements may have used any of our builds. Put on one zero, their energies agreed within 0.13 meV per atom in nine of ten, but about one magnetic run in fifty ended in another state."}, "notes": ["The moments are spins alone, and a site's is that within a sphere whose radius is about 0.4 of its atom's shortest bond."], "caution": "Some of these results are doubtful; see the notes after them.", "structure": {"cell": {"a": 4.562, "b": 7.586, "c": 8.348}, "sites": [["La", "4e", 0, 0.25, 0.0541], ["Al", "8h", 0, 0.0603, 0.664]], "relaxed_in": "r²SCAN", "starting_structure": "a calculated one from the Alexandria database"}, "values": {"magnetic_order": "ferromagnetic", "kind_of_order_is_decided_in_this_method": true, "net_moment_μB_per_formula_unit": 0.62, "magnetisation_T": 0.1, "site_moments_μB": {"La": 0.21}, "spin_polarisation_at_fermi_level_percent": -32, "list_of_orders": [{"order": "parallel spins", "energy_meV_per_magnetic_atom": 0}, {"order": "no moments", "energy_meV_per_magnetic_atom": 17.8}]}, "ground_state": {"method": "r²SCAN", "program": "dft", "energy_above_hull_meV_per_atom": 56}, "notes_on_the_results": {"notes": ["By their coarse meshes of k-points, the list's energies can be several meV off.", "The polarisation is averaged over about 0.1 eV, and is negative since it favours the minority spin.", "The crystal lies 56 meV per atom above another structure of this formula, one from the Materials Project in space group Fd-3m.", "DFT often gives a metal weak moments that the real one lacks, so this one's may not be real.", "This is the lowest state found from 11 collinear starts. The list's distances and energies, per La, are from rougher runs with fewer k-points, on the structure relaxed from parallel spins. With the two compared states relaxed and with the full k-points, the best other state lies 8.8 meV per La higher."]}}